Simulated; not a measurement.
{"step": "Ge• + H₂ → Ge–H + H", "site": "a dangling bond on Ge, backed by two Ge and one O", "place": "0.9 Å into the Ge from interface 1, the upper (001) face of Ge under Al₂O₃", "stack": "Al₂O₃ on Ge(001)", "series": ["a molecule that passivates one dangling bond and frees an H atom (at H102, a dangling bond on Ge, backed by two Ge and one O) in a stack of Al₂O₃ on Ge(001), by the molecule", "the step X• + H₂ → X–H + H (X is the site's own atom), at the dangling bonds in a stack of Al₂O₃ on Ge(001)"], "model": "The clean cell has 242 atoms and is 11.4 × 11.4 Å in the plane. It repeats 17 Å of Ge and 13 Å of amorphous Al₂O₃, with no vacuum. The cell is a periodic stack of 17 Å of Ge(001), at its own r²SCAN lattice in the plane, and 13 Å of amorphous Al₂O₃, of about 3.1 g/cm³. The channel's two faces have 25 Ge–O and 4 Ge–H bonds, and 2 Ge–Ge between their own atoms. The film has just enough oxygen to close every shell. The learned potentials NEP89 and PET-MAD melted the film and cooled it over about 140 ps, with restraints that kept the faces' chosen bonds, the layers and a small dipole, and kept it from crystallising. It was chosen from several such quenches for a clean gap and a weak field in the channel, in r²SCAN. r²SCAN made and undid 12 defects in it, to let it settle, and relaxed its atoms and its period. A real interface has many local structures, and this is only one model. ", "method": "Plane-wave PAW DFT in our DFT code, with waves that fade out about a cutoff of 510 eV and end at 561, the one k-point (¼, ¼, ¼) and 0.01 eV of Gaussian smearing. A model of springs sketched routes for this step, with its possible partners and the sides from which they meet. A learned potential followed those, and proposed 4 routes. The meta-GGA r²SCAN took a single point at each one's top, and relaxed the ends of each, with all atoms free in a fixed lattice. It ran a climbing-image nudged elastic band of five inner images on 1 of them. The screened hybrid HSE06 then relaxed that route's ends and band again. The values in the double range-separated hybrid HISS and the long-range corrected hybrid LC-ωPBE are single points on HSE06's structures. The values in r²SCAN+rVV10 and the GGA RPBE are single points on r²SCAN's structures. The periodic images of each stage's fitted dipole are removed by this study's own model of layered dielectrics. Every functional's start, top and end were solved with a search for lower electronic states. This is one step at one site of one model, and another mechanism can be lower. The energies have no vibrations, tunnelling or temperature.", "known_errors": "Against 10 measured activation energies of H₂'s reaction with dangling bonds and of the H's loss, with zero-point terms, HSE06 was 0.35 eV off on average (16% of their size). That missed our marks, but beat predicting no change between like cases. The others' mean misses were: HISS 0.36 eV (17%), r²SCAN 0.39 eV (18%). At the Si and Ge of a channel, its barriers counted from H₂ in the gas were on average 0.33 eV too low (21%), and its energies to free an H atom 0.48 eV too high (18%). Some of the measured barriers count from H₂ dissolved in the oxide, which could move that first error by 0.1 eV (6%) either way. Those are all in Si, SiGe, SiC or SiO₂, and no other material's, passivant's or step's energy was checked. In 162 cases drawn at random, a wider search from another seed found a top over 0.1 eV lower in r²SCAN for 11, by up to 1.05 eV (65% of its barrier). In 124 cases, VASP's r²SCAN barrier on the same structures differed by 0.01 eV on average (0.9%). A site alone was relaxed once from the clean stack's structure, with no search for lower forms. ", "notes": ["In HSE06 and r²SCAN the H that is given off ends bonded to Ge86, and not as a free atom.", "In HSE06, HISS, LC-ωPBE, r²SCAN, r²SCAN+rVV10 and RPBE the end has an electron in the stack's own bands, or on atoms further from the site. Its energy then may depend on this thin cell, so no barrier or reaction energy uses it."], "conventions": "The reaction energy is the end's less the start's. Each is this route's own local minimum, with the reactants or the products side by side, and their lowest form can lie well under it. Atoms keep their numbers in the clean stack, but for added ones and the site's own H, which follow those, and z runs across the layers. Each near atom is given in one periodic image, so a bond may cross the cell's edge. An IAO charge is an atom's charge in our DFT code's intrinsic atomic orbitals.", "bonds_in_HSE06": {"broken": ["Ge86–Ge94", "H243–H244"], "formed": ["Ge86–H244", "Ge91–H243"]}, "barrier_eV": {"HSE06": 0.69, "HISS": 0.83, "LC-ωPBE": 1.07, "r²SCAN": 0.64, "r²SCAN+rVV10": 0.65, "RPBE": 0.63}, "eV over the neutral dangling bond alone and H₂ in the gas": {"start": {"HSE06": 0.13, "HISS": 0.09, "LC-ωPBE": 0.08, "r²SCAN": 0.03, "r²SCAN+rVV10": -0.08, "RPBE": 0.35}, "top": {"HSE06": 0.82, "HISS": 0.92, "LC-ωPBE": 1.16, "r²SCAN": 0.67, "r²SCAN+rVV10": 0.57, "RPBE": 0.98}}, "eV over the neutral passivated site alone and a free H atom": {"start": {"HSE06": -1.31, "HISS": -1.23, "LC-ωPBE": -1.13, "r²SCAN": -1.51, "r²SCAN+rVV10": -1.59, "RPBE": -1.41}, "top": {"HSE06": -0.61, "HISS": -0.4, "LC-ωPBE": -0.06, "r²SCAN": -0.88, "r²SCAN+rVV10": -0.95, "RPBE": -0.78}}, "reaction_energy_between_the_separated_parts_eV": {"HSE06": 1.43, "HISS": 1.32, "LC-ωPBE": 1.21, "r²SCAN": 1.55, "r²SCAN+rVV10": 1.51, "RPBE": 1.76}, "agreement_of_the_functionals": {"spread_of_the_barrier": "0.44 eV, or 64% of HSE06's barrier"}, "paths": {"HSE06": {"distance_along_it_angstrom": [0.0, 0.98, 2.18, 3.82, 4.96, 6.14, 7.35], "uncorrected_energy_eV": [0.0, 0.02, 0.06, 0.2, 0.69, 0.09, -0.25], "lengths_angstrom": {"Ge86–Ge94": [2.65, 2.67, 2.67, 2.68, 2.84, 2.98, 3.41], "Ge86–H244": [4.44, 4.54, 3.51, 2.58, 1.81, 1.58, 1.56], "Ge91–H243": [3.28, 2.97, 2.99, 2.4, 1.74, 1.54, 1.54], "H243–H244": [0.74, 0.74, 0.75, 0.76, 1.11, 2.55, 3.42]}}, "r²SCAN": {"distance_along_it_angstrom": [0.0, 0.68, 1.97, 3.23, 4.26, 5.39, 6.62], "uncorrected_energy_eV": [0.0, 0.02, 0.16, 0.26, 0.64, 0.11, -0.21], "lengths_angstrom": {"Ge86–Ge94": [2.65, 2.66, 2.67, 2.69, 2.81, 2.97, 3.4], "Ge86–H244": [4.52, 4.02, 3.22, 2.5, 1.79, 1.58, 1.56], "Ge91–H243": [3.32, 3.11, 2.61, 2.35, 1.72, 1.54, 1.54], "H243–H244": [0.74, 0.75, 0.75, 0.76, 1.12, 2.51, 3.37]}}}, "hydrogen's_vibrations_in_r²SCAN": {"moving_atoms_with_all_others_held": ["H243", "H244"], "harmonic_modes_per_cm": {"start": [178, 213, 242, 344, 425, 4382], "top": ["1095i", 501, 743, 901, 967, 1393], "end": [561, 567, 610, 729, 1908, 2058], "H₂ in the gas": [4437]}, "zero_point_energy_to_add_eV": {"barrier": {"H": -0.079, "D": -0.056}, "top_over_H₂_in_the_gas": {"H": 0.0, "D": 0.0}, "reverse_barrier": {"H": -0.119, "D": -0.085}, "reaction_energy": {"H": 0.04, "D": 0.028}}}, "rates": {"about": "Estimates as (kT/h) exp(−barrier/kT), with any zero-point term above, and with no entropy or tunnelling. They are for atoms that already lie as at that end, so the supply of a reactant isn't in them. A barrier under 0.15 eV has none, nor has a path with no top between its ends, or an end that is held or that lies over a dip. The isotope ratio is from the harmonic partition functions of the modes above. An error of 0.1 eV is a factor of 18 at 125 °C, and of 6 at 400 °C.", "forward at 125 °C": {"log10_per_second": {"HSE06": 5.2, "HISS": 3.4, "LC-ωPBE": 0.4, "r²SCAN": 5.8, "r²SCAN+rVV10": 5.7, "RPBE": 5.9}, "spread_in_decades": 5.5, "rate_over_that_with_D_for_every_moving_H": 4.0}, "forward at 400 °C": {"log10_per_second": {"HSE06": 8.6, "HISS": 7.5, "LC-ωPBE": 5.7, "r²SCAN": 8.9, "r²SCAN+rVV10": 8.9, "RPBE": 9.0}, "spread_in_decades": 3.3, "rate_over_that_with_D_for_every_moving_H": 2.8}}, "electrons_in_HSE06": {"gap of Ge, eV": 0.67, "start": {"iao_charges": {"H243": 0.02, "H244": -0.01, "Ge91": 0.4}, "hirshfeld_spins": {"Ge91": 0.48, "Ge81": 0.07}, "localised orbitals over the valence edge of Ge": [{"eV": -0.69, "spin": "up", "filling": 1.0, "largest_shares": {"Ge91": 0.24, "Ge88": 0.06, "Ge81": 0.05, "Ge75": 0.04}}, {"eV": 0.58, "spin": "down", "filling": 0.0, "largest_shares": {"Ge91": 0.35, "Ge81": 0.08, "Ge88": 0.07}}]}, "top": {"iao_charges": {"H243": -0.01, "H244": -0.05, "Ge91": 0.39}, "hirshfeld_spins": {"Ge91": 0.13, "Ge86": 0.12, "Ge78": 0.11, "H244": 0.06}, "localised orbitals over the valence edge of Ge": [{"eV": 0.07, "spin": "up", "filling": 1.0, "largest_shares": {"Ge86": 0.11, "Ge78": 0.1, "Ge91": 0.08, "H244": 0.06}}, {"eV": 0.61, "spin": "down", "filling": 0.0, "largest_shares": {"Ge86": 0.1, "Ge78": 0.09, "Ge91": 0.08, "H244": 0.06}}]}, "end": {"iao_charges": {"H243": -0.04, "H244": -0.09, "Ge91": 0.47}, "hirshfeld_spins": {"Ge89": 0.12, "Ge83": 0.09, "Ge86": 0.07, "Ge75": 0.06}}}, "ends_in_HSE06": {"start": [{"atom": "H243", "bonds_angstrom": {"H244": 0.744}}, {"atom": "H244", "bonds_angstrom": {"H243": 0.744}}, {"atom": "Ge91", "bonds_angstrom": {"O99": 1.892, "Ge81": 2.433, "Ge88": 2.437}, "bond_angles_degrees": [103.9, 108.1, 119.3]}], "end": [{"atom": "H243", "bonds_angstrom": {"Ge91": 1.542}}, {"atom": "H244", "bonds_angstrom": {"Ge86": 1.56}}, {"atom": "Ge91", "bonds_angstrom": {"H243": 1.542, "O99": 1.878, "Ge88": 2.413, "Ge81": 2.419}, "bond_angles_degrees": [98.0, 104.8, 108.7, 109.6, 110.9, 122.1]}]}, "near_atoms_in_HSE06_angstrom": {"start": {"H244": [-1.89, 1.37, 1.7], "H243": [-1.41, 1.93, 1.6], "Ge86": [-0.34, -1.83, -0.97], "Ge91": [1.28, 2.41, -0.2], "Ge94": [-2.54, -0.99, 0.25], "O105": [-1.77, -1.16, 1.93], "Ge73": [1.08, -0.59, -2.66], "O223": [0.95, -0.39, 2.84], "Ge81": [2.67, 0.86, -1.46], "Ge89": [1.47, -3.01, 0.44], "Ge85": [-3.02, 0.87, -1.34], "Al237": [2.73, -0.31, 2.44], "O198": [2.57, 1.64, 2.67], "Ge88": [-0.29, 3.84, -1.39], "Al161": [0.74, 1.13, 3.88], "O182": [0.3, 2.77, 3.19], "O99": [2.43, 3.63, 0.69], "O131": [-4.08, -0.31, 1.26], "Ge78": [-1.51, -3.28, -2.71], "Al133": [1.9, 3.32, 2.46], "O134": [-0.7, 0.29, 4.53], "Al153": [-3.42, -1.06, 2.85], "O98": [-3.06, 3.85, 0.54], "Ge95": [-4.21, 2.61, -0.13], "Ge93": [-4.02, -2.96, -0.15], "O207": [-3.87, 0.47, 3.61], "O106": [-4.68, 2.4, 1.6], "O130": [-2.32, 4.12, 3.26], "Al156": [-3.86, 3.91, 2.42], "Ge92": [3.69, 4.93, 0.03]}, "top, those over 0.1 Å from the start": {"H244": [0.0, 0.0, 0.0], "H243": [0.38, 0.96, 0.39], "Ge86": [-0.18, -1.59, -0.86], "Ge91": [1.26, 2.32, -0.25], "Ge94": [-2.69, -0.96, 0.31], "Ge73": [1.19, -0.56, -2.71], "Ge81": [2.75, 0.9, -1.51], "Ge78": [-1.47, -3.18, -2.66]}, "end, those over 0.1 Å from the start": {"H244": [-0.85, -1.0, -0.52], "H243": [0.62, 1.75, 0.88], "Ge86": [0.03, -2.08, -1.21], "Ge91": [1.34, 2.44, -0.29], "Ge94": [-2.76, -0.88, 0.34], "O105": [-1.83, -1.07, 1.92], "Ge73": [1.23, -0.57, -2.78], "Ge89": [1.67, -3.03, 0.52], "O131": [-4.19, -0.28, 1.31]}}, "run_times": ["r²SCAN relaxation in our DFT code (242 atoms): 102 s on 16 vCPUs (AMD EPYC).", "r²SCAN single point with a search for lower states in our DFT code, 5 runs (241 to 243 atoms): 150 to 624 s each on 16 vCPUs (AMD EPYC, Intel Xeon).", "sketches of the reaction's routes from a model of springs: 3 s on 2 vCPUs (AMD EPYC).", "searches for saddles and their ends with a learned potential, and not DFT (243 atoms): 33 s on one shared H100.", "r²SCAN single point in our DFT code, 4 runs (243 atoms): 107 to 164 s each on 16 vCPUs (AMD EPYC, Intel Xeon).", "r²SCAN relaxation of a reaction's end in our DFT code, 9 runs (241 to 243 atoms): 172 to 1,033 s each on 16 vCPUs (AMD EPYC, Intel Xeon).", "r²SCAN elastic band in our DFT code (243 atoms): 2,223 s on 32 vCPUs (Intel Xeon).", "HSE06 relaxation in our DFT code (242 atoms): 231 s on 32 vCPUs (AMD EPYC).", "HSE06 single point with a search for lower states in our DFT code, 2 runs (241 to 242 atoms): 46 to 51 s each on one H100.", "HSE06 relaxation of a reaction's end in our DFT code, 2 runs (241 to 243 atoms): 524 to 1,054 s each on 32 vCPUs (AMD EPYC, Intel Xeon).", "HSE06 relaxation of a reaction's end in our DFT code (243 atoms): 30 s on one H100.", "HSE06 elastic band in our DFT code (243 atoms): 344 s on one H100.", "HSE06 single point with a search for lower states in our DFT code, 3 runs (243 atoms): 1,452 to 2,493 s each on 32 vCPUs (Intel Xeon).", "HISS single point with a search for lower states in our DFT code, 3 runs (243 atoms): 1,431 to 2,782 s each on 32 vCPUs (Intel Xeon).", "HISS single point with a search for lower states in our DFT code (242 atoms): 83 s on one H200.", "HISS single point with a search for lower states in our DFT code (241 atoms): 61 s on one H100.", "RPBE single point with a search for lower states in our DFT code, 5 runs (241 to 243 atoms): 212 to 276 s each on 16 vCPUs (AMD EPYC, Intel Xeon).", "r²SCAN+rVV10 single point with a search for lower states in our DFT code, 5 runs (241 to 243 atoms): 225 to 993 s each on 16 vCPUs (AMD EPYC, Intel Xeon).", "LC-ωPBE single point with a search for lower states in our DFT code, 4 runs (242 to 243 atoms): 3,597 to 8,479 s each on 32 vCPUs (Intel Xeon).", "LC-ωPBE single point with a search for lower states in our DFT code (241 atoms): 98 s on one H100.", "r²SCAN displacements of hydrogen in our DFT code, 3 runs (243 atoms): 1,294 to 1,525 s each on 16 vCPUs (AMD EPYC, Intel Xeon)."]}